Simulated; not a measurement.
{"formula": "InAsS", "space_group": "P2_1/m", "property": "Seebeck coefficient against doping and temperature", "of": {"carriers": "electrons"}, "method": {"name": "Boltzmann equation at a constant relaxation time, on r²SCAN's bands with spin–orbit coupling and without rVV10", "program": "The DFT code and BoltzTraP2 26.3.1", "known_error": "In our tests on six undoped semimetals at 300 K, it had the wrong sign in four, and missed the measured coefficients by 9 to 177 μV/K. In later tests with the DFT code on ScAs and WSi₂, whose bands overlap by over 1 eV, it had the right signs, and missed their small coefficients by up to 7 μV/K. Our only test on a doped crystal whose bands overlap by over 0.1 eV in r²SCAN was Cu₃SbSe₄, which is really a semiconductor, and there it missed measured coefficients by up to 340 μV/K."}, "notes": ["BoltzTraP2 interpolated the bands from 595 k-points that symmetry leaves distinct, and misses further points near the edges by about 7 meV.", "Each mass is that of one parabolic band with as many electrons and the same conductivity or Seebeck coefficient. Those are of the electrons alone, and count the undoped crystal's own among them.", "The values without an axis are for grains of all orientations side by side. In so low a symmetry the axes are the conductivity's principal ones, which are found anew at each doping and temperature.", "While one sign of carrier conducts, the coefficient depends on how the relaxation time changes with energy, and not on its length. The second set of values has scattering in proportion to the density of states, which in doped crystals missed measurements by more, nearly always falling short, and sometimes had the wrong sign. Among undoped semimetals it had the measured sign in CoSi, NbP, NbAs, TaAs and ScAs, but on r²SCAN's bands not in Fe₂VAl.", "Doping only moves the Fermi level in the static crystal's bands, which is crude at 10²¹ per cm³. Phonon drag and polarons are left out, and whether the crystal can be so doped or so heated isn't calculated."], "caution": "Some of these results are doubtful; see the notes after them.", "structure": {"cell": {"a": 3.993, "b": 3.859, "c": 8.482, "beta": 94.36}, "sites": [["In", "2e", 0.2771, 0.25, 0.1715], ["As", "2e", 0.2983, 0.25, 0.485], ["S", "2e", 0.2272, 0.25, 0.8705]], "relaxed_in": "r²SCAN+rVV10", "starting_structure": "a calculated one from the Alexandria database"}, "values": {"net_doping_per_cm3": [1e+18, 1e+19, 1e+20, 1e+21], "seebeck_coefficient_microvolt_per_K": {"300 K": [5, 3, -16, -40], "600 K": [-5, -7, -26, -75], "900 K": [-16, -18, -37, -98]}, "seebeck_coefficient_with_scattering_by_density_of_states_microvolt_per_K": {"300 K": [48, 46, 21, -19], "600 K": [48, 47, 38, -35], "900 K": [42, 42, 36, -39]}, "seebeck_coefficient_by_axis_microvolt_per_K": {"best conducting": {"300 K": [47, 46, 37, -36], "600 K": [56, 56, 53, -69], "900 K": [57, 57, 50, -98]}, "second": {"300 K": [-95, -108, -108, -49], "600 K": [-148, -156, -162, -82], "900 K": [-177, -181, -187, -91]}, "third": {"300 K": [-20, -5, 10, -50], "600 K": [-13, -4, 8, -90], "900 K": [-14, -9, -4, -111]}}, "conductivity_over_relaxation_time_1e18_per_ohm_m_s": {"300 K": [26, 26, 27, 79], "600 K": [32, 32, 32, 80], "900 K": [38, 38, 39, 83]}, "conductivity_over_relaxation_time_by_axis_1e18_per_ohm_m_s": {"best conducting": {"300 K": [49, 48, 41, 160], "600 K": [56, 55, 49, 150], "900 K": [64, 64, 59, 150]}, "second": {"300 K": [17, 18, 27, 46], "600 K": [23, 23, 32, 54], "900 K": [30, 30, 39, 64]}, "third": {"300 K": [13, 13, 12, 32], "600 K": [16, 16, 16, 34], "900 K": [21, 21, 20, 37]}}, "undoped_seebeck_coefficient_microvolt_per_K": {"300 K": 6, "600 K": -4, "900 K": -16}, "undoped_seebeck_coefficient_with_scattering_by_density_of_states_microvolt_per_K": {"300 K": 48, "600 K": 48, "900 K": 42}, "undoped_seebeck_coefficient_by_axis_microvolt_per_K": {"best conducting": {"300 K": 47, "600 K": 56, "900 K": 57}, "second": {"300 K": -94, "600 K": -147, "900 K": -176}, "third": {"300 K": -22, "600 K": -14, "900 K": -14}}, "undoped_conductivity_over_relaxation_time_1e18_per_ohm_m_s": {"300 K": 26, "600 K": 32, "900 K": 38}, "undoped_conductivity_over_relaxation_time_by_axis_1e18_per_ohm_m_s": {"best conducting": {"300 K": 49, "600 K": 56, "900 K": 64}, "second": {"300 K": 17, "600 K": 23, "900 K": 30}, "third": {"300 K": 13, "600 K": 16, "900 K": 21}}, "undoped_carriers_of_each_sign_per_cm3": {"300 K": 8.9e+19, "600 K": 1.3e+20, "900 K": 1.8e+20}, "fermi_level_above_the_conduction_band_bottom_eV": {"300 K": [0.05, 0.05, 0.08, 0.28], "600 K": [0.04, 0.04, 0.07, 0.27], "900 K": [0.02, 0.02, 0.05, 0.26]}, "conductivity_mass_in_electron_masses": {"300 K": [0.35, 0.35, 0.35, 0.36], "600 K": [0.36, 0.36, 0.36, 0.36], "900 K": [0.36, 0.36, 0.36, 0.36]}, "seebeck_mass_in_electron_masses": {"300 K": [1.2, 1.2, 1.2, 1.4], "600 K": [1.3, 1.3, 1.3, 1.4], "900 K": [1.3, 1.3, 1.3, 1.4]}, "highest_power_factor_over_relaxation_time_1e10_W_per_m_K2_s": {"300 K": 13, "600 K": 45, "900 K": 79}, "doping_at_that_power_factor_per_cm3": {"300 K": 1e+21, "600 K": 1e+21, "900 K": 1e+21}, "seebeck_coefficient_at_that_power_factor_microvolt_per_K": {"300 K": -40, "600 K": -75, "900 K": -98}, "overlap_of_these_bands_eV": 0.21}, "ground_state": {"method": "r²SCAN+rVV10", "program": "dft", "energy_above_hull_meV_per_atom": 47, "magnetic_order": "none"}, "notes_on_the_results": {"notes": ["The undoped crystal's own electrons and holes change the coefficient by 10 μV/K or more up to 10²⁰ per cm³ at 300 K, up to 10²⁰ at 600 K and up to 10²¹ at 900 K, and the second set's often at heavier doping and lower temperature too. Those values, of which some even have their sign reversed, hang on the overlap, and on giving electrons and holes the same relaxation time. r²SCAN can close a real gap. HSE06 gives these bands no gap.", "The bands have an overlap of 0.21 eV, against an overlap of 0.25 eV without spin–orbit coupling. A narrow gap or an overlap can change much with the method, and these results with it.", "Within 0.3 eV of their bottom, the conduction bands have minima at a point near k = (0.41, 0.41, −0.04) (4 valleys), at a point near k = (0.01, 0, 0.23) (2 valleys, 0.10 eV higher) and at a point near k = (0.49, 0.04, −0.54) (2 valleys, 0.27 eV higher). Here k is in the reciprocal axes of the conventional cell. Valleys with a barrier of under 15 meV between them count as one.", "If the real crystal has a gap, even HSE06 may leave it too narrow or closed, since the structure was relaxed without one, which can move the bonds that set it.", "The undoped values hang on the overlap, and the coefficient above all on the assumption that electrons and holes have the same relaxation time. At 600 and 900 K the two sets disagree even in its sign, so the bands alone don't settle it.", "The highest power factor is sought among the dopings of 10¹⁷ to 10²¹ per cm³ that give the coefficient the carriers' own sign, and leave the Fermi level within 0.5 eV of the overlap. At 300, 600 and 900 K it is still rising at one of those limits. At 300, 600 and 900 K its coefficient is under 100 μV/K in size, so the carriers' own conduction of heat would leave a poor thermoelectric.", "The remaining notes are on the crystal's structure and ground state.", "The crystal's strongest bonds, judged by their lengths, formed layers before its relaxation, and now form a three-dimensional network.", "Started from a learned potential's guess instead, DFT relaxes the crystal into another form, with space group P2_1/m and 23.85 Å³ per atom, which is 15 meV per atom lower, and which the energy above the hull doesn't count."]}, "run_times": {"this_property": ["r²SCAN single point (6 atoms, 64 k-points): 13 s on 4 vCPUs (AMD EPYC 7R43).", "r²SCAN single point, 2 runs (6 atoms): 11 s (294 k-points) and 16 s (700 k-points) on 4 vCPUs (AMD EPYC).", "r²SCAN single point with band energies, 2 runs (6 atoms, 360 k-points): 9 s (bands at 470 k-points) and 16 s (bands at 1,588 k-points) on 16 vCPUs (AMD EPYC).", "r²SCAN single point with band energies, 2 runs (6 atoms, 360 k-points): 13 s (bands at 45 k-points) and 15 s (bands at 38 k-points) on 4 vCPUs (AMD EPYC).", "r²SCAN+SOC single point with band energies, 3 runs (6 atoms, 432 k-points): from 20 s (bands at 88 k-points) to 27 s (bands at 263 k-points) on 16 vCPUs (AMD EPYC), summing to 69 s.", "BoltzTraP2, band interpolation and Boltzmann transport (6 atoms, 4 bands, 595 irreducible k-points): 5 s on 4 vCPUs (AMD EPYC).", "BoltzTraP2, band interpolation and search for valleys (6 atoms, 4 bands, 595 irreducible k-points): 6 s on 4 vCPUs (AMD EPYC).", "Together these used 30 vCPU-minutes."]}}